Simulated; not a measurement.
{"formula": "K4Ru2OCl10", "space_group": "I4/mmm", "property": "surface energy and band edges", "of": {"face": "(1 0 3)", "terminations": ["KO, with 2 Cl at 0.46 Å beneath it as cut", "2 Cl, with K at 0.64 Å beneath it as cut"]}, "method": {"name": "r²SCAN+rVV10 on a slab", "program": "dft"}, "notes": ["The cut breaks 14.7 K–Cl (3.15 to 3.53 Å), 1.0 K–O (3.53 Å) and 1.0 Ru–O (1.78 Å) bonds per nm², for the two new faces together.", "The slab's two sides differ, so its energy and stress are their means, and any pair of numbers is in the order of the terminations.", "The slab is bare and stoichiometric. A learned potential (PET-OMat) chose its cut."], "caution": "Some of these results are doubtful; see the notes after them.", "values": {"mean_surface_energy_J_per_m2": null, "ionisation_energy_eV": null, "electron_affinity_eV": null}, "structure": {"cell": {"a": 7.055, "c": 16.827}, "sites": [["K", "4c", 0, 0.5, 0], ["K", "4d", 0, 0.5, 0.25], ["Ru", "4e", 0, 0, 0.1059], ["O", "2a", 0, 0, 0], ["Cl", "4e", 0, 0, 0.2436], ["Cl", "16m", 0.2381, 0.2381, 0.114]], "relaxed_in": "r²SCAN+rVV10", "starting_structure": "a calculated one from the Materials Project", "slab": {"atoms": 85, "thickness_A": 22.0, "surface_cell": {"a": 7.05, "b": 13.97, "gamma": 104.6}}}, "ground_state": {"method": "r²SCAN+rVV10", "program": "dft", "energy_above_hull_meV_per_atom": 0, "magnetic_order": "none"}, "notes_on_the_results": {"notes": ["As cut, the slab has an electric field inside, from a polar cut or from charge that passes between its sides, and it wasn't relaxed. Another termination of this face needn't have one. Such a field tilts a slab's levels, and makes its energy depend on its thickness. So its figures are unreliable, and none is given as a value.", "The remaining notes are on the crystal's structure and ground state.", "At its size, the gap in r²SCAN+rVV10 is typically 20 to 40% too narrow, by our tests, and can be under half the real one."], "on_the_method": {"known_error": "None applies, since it gives no value."}}, "run_times": {"this_property": ["The learned potential PET-OMat, first guess at the structure, which DFT may not use (17 atoms): 12 s on 4 vCPUs (AMD EPYC).", "The learned potential PET-OMat, screening and relaxations of candidate slabs, 3 runs (at most 128 atoms): from 85 s (1 face) to 10 min (12 faces) on 16 vCPUs, summing to 16 min.", "r²SCAN+rVV10 single point, 19 runs: from 18 s (34 atoms, 9 k-points, cell with vacuum) to 13 min (170 atoms, 16 k-points, cell with vacuum) on 16 vCPUs (AMD EPYC), summing to 42 min.", "r²SCAN+rVV10 single point, 3 runs (17 atoms): from 14 s (4×4×4 k-mesh) to 36 s (128 k-points) on 4 vCPUs (AMD EPYC), summing to 82 s.", "r²SCAN+rVV10 relaxation in a fixed cell, 7 runs (cell with vacuum): from 29 s (34 atoms, 16 k-points, 7 steps) to 12 min (170 atoms, 12 k-points, 6 steps) on 16 vCPUs (AMD EPYC), summing to 22 min.", "r²SCAN+rVV10 single point with band energies, 3 runs (cell with vacuum): from 47 s (51 atoms, 16 k-points, bands at 16 k-points) to 12 min (170 atoms, 16 k-points, bands at 10 k-points) on 16 vCPUs (AMD EPYC), summing to 16 min.", "r²SCAN+rVV10 single point with band energies, 2 runs (17 atoms, bands at 1 k-point): 9 s (32 k-points) and 15 s (75 k-points) on 4 vCPUs (AMD EPYC).", "HSE06 single point with band energies (17 atoms, 32 k-points, bands at 1 k-point): 26 s on 16 vCPUs (AMD EPYC).", "HSE06 single point, 3 runs (cell with vacuum): from 76 s (34 atoms, 9 k-points) to 11 min (102 atoms, 3 k-points) on 16 vCPUs (AMD EPYC), summing to 16 min.", "Together these used 30 vCPU-hours.", "These runs were for 6 cuts of its faces together."]}}